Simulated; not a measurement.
{"formula": "Cs3Mg2PuCl9", "space_group": "P-3m1", "property": "effective masses", "method": {"name": "r²SCAN+rVV10 without spin–orbit coupling or phonons, as the bare bands' conductivity masses, averaged over each edge's carriers at 300 K", "program": "The DFT code and BoltzTraP2 26.3.1"}, "notes": ["A carrier's mass is the harmonic mean over directions.", "The distance to the next band is the least at one k-point, among the states within 0.1 eV of the edge.", "The masses are averaged over magnetic domains.", "A density-of-states mass is that of one band with both spins which would hold as many carriers.", "The moments are held in their order, which a real crystal may have lost at 300 K. Another order, even of nearly the same energy, can halve or double a heavy mass.", "Values are capped at 50 mₑ. A heavier mass is only rough, and the interpolation's noise can make it far too light.", "In reality an actinide's 5f bands are much changed by spin–orbit coupling and by correlation, which are left out, so the figures for any edge that is made of them are only a rough guide.", "The remaining notes are on the crystal's structure and ground state.", "A partly filled 5f shell has several states in r²SCAN, and a calculation can end in one that is up to 0.1 eV per atom above the lowest, with another gap and another ranking of the magnetic orders. In our tests, r²SCAN put plutonium's dihalides, Pu₂Cl₅ and Pu₂Br₅ 50 to 150 meV per atom below mixtures of the metal and the trihalide. That is doubtful, since a study of the phase diagram of Pu and PuCl₃ found no lower chloride (Los Alamos report LADC-5728).", "r²SCAN puts the filled 5f levels of plutonium too high and the empty ones too low, so the real gap may be much wider than r²SCAN's, as it was by 1.5 to 2 eV in our tests of three dioxides.", "The ground state's two gaps alone don't show whether spin–orbit coupling has inverted the bands.", "With spin–orbit coupling a gap in r²SCAN+rVV10 is usually too narrow, unless the bands are inverted, so it needn't be nearer the real one than the gap without.", "r²SCAN+rVV10 can choose the wrong magnetic order, or give one to a crystal that really has none."], "caution": "Some of these results are doubtful; see the notes after them.", "values": {"electron_mass_mₑ": 0.43, "electron_masses_by_direction_mₑ": {"in the ab plane": 0.47, "along c": 0.37}, "electron_density_of_states_mass_mₑ": 0.25, "effective_density_of_conduction_states_at_300_K_per_cm3": 3.2e+18, "conduction_bottom_at": "Γ", "distance_to_the_next_conduction_band_of_its_spin_eV": 0.2, "distance_to_the_conduction_bottom_of_the_other_spin_eV": 0.2, "hole_mass_mₑ": "over 50", "hole_masses_by_direction_mₑ": {"in the ab plane": 44, "along c": "over 50"}, "hole_density_of_states_mass_mₑ": 14, "effective_density_of_valence_states_at_300_K_per_cm3": 1.3e+21, "valence_top_at": "Γ", "distance_to_the_next_valence_band_of_its_spin_eV": 0.0, "distance_to_the_valence_top_of_the_other_spin_eV": "over 3"}, "structure": {"cell": {"a": 7.353, "c": 9.071}, "sites": [["Cs", "1a", 0, 0, 0], ["Cs", "2d", "1/3", "2/3", 0.3306], ["Mg", "2d", "1/3", "2/3", 0.8471], ["Pu", "1b", 0, 0, 0.5], ["Cl", "3e", 0.5, 0, 0], ["Cl", "6i", 0.1765, 0.8235, 0.6835]], "relaxed_in": "r²SCAN+rVV10", "starting_structure": "a calculated one from the Alexandria database"}, "ground_state": {"method": "r²SCAN+rVV10", "program": "dft", "energy_above_hull_meV_per_atom": 21, "magnetic_order": "ferromagnetic", "kind_of_order_is_decided_in_this_method": false}, "notes_on_the_results": {"notes": ["Spin–orbit coupling, which is left out, takes much of r²SCAN+rVV10's gap, so the real masses may be far from these, and even several times lighter.", "Holes, whose edge lies at Γ: 43.6 mₑ in the ab plane and 99 along c, with a harmonic mean of 54. Their density-of-states mass, that of one band with both spins which would hold as many carriers as all their valleys do, is 13.8 mₑ. At the edge's own wavevector, the next band of its spin lies 0.03 eV lower. Among the states within 0.1 eV of the edge, that vertical distance falls to zero. The other spin's edge lies about 5.13 eV lower.", "The gap of these bands, 0.44 eV, is well under HSE06's, 1.52, so their edges may be other states than the real ones, or have other shapes.", "The remaining notes are on the crystal's structure and ground state.", "The ground state's moments on plutonium are the spins alone, without the orbital moments that spin–orbit coupling brings. The real moments on plutonium, and their order, may be quite different, or they may vanish.", "The magnetic order is undecided, since the lowest states are too close to rank with confidence. The spins lie 7.4 Å or more apart and hardly couple, so they would be paramagnetic at all but the lowest temperatures."], "on_the_method": {"known_error": "We have no test on magnets or on bands as narrow as its holes', whose masses depend strongly on the functional, and whose real carriers often hop as small polarons."}}, "run_times": {"this_property": ["r²SCAN+rVV10 single point with band energies, 7 runs (15 atoms, 90 k-points, spin-polarised): from 50 s (bands at 46 k-points) to 6.3 min (bands at 320 k-points) on 16 vCPUs, summing to 20 min.", "BoltzTraP2, band interpolation and Boltzmann transport (15 atoms, 8 bands, 287 irreducible k-points): 13 s on 4 vCPUs (Intel Xeon).", "Together these used 5.4 vCPU-hours."]}}